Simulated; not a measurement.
{"formula": "Ho2O3", "space_group": "P-3m1", "property": "orbital make-up of the electronic states", "method": {"name": "r²SCAN, with Löwdin's projections of the states", "program": "our DFT code", "known_error": "In our tests on 61 crystals, our DFT code and VASP agreed within 0.05 eV on a centre and 1 point on a share nine times in ten, but another choice of orbitals often changes a share by 10 to 60% of itself, and typically moves a centre by 0.1 eV, or by 0.3 for an early metal's d and 0.7 for a metal's p."}, "notes": ["Our DFT code projects the states on free atoms' orbitals, made orthogonal by Löwdin's method, and our own script averages over energy, so counts and shares are approximate.", "A shell's centre is the mean energy of the middle 80% of its filled states, over all its element's atoms, and its marks are the means around their 10% and 90% points. Its count includes its share of the bonds, so a formally empty shell has one too.", "What a shell has below the lowest energy that is counted, as in the 2s bands of N, O and F, is left out, so its count can be short.", "Energies are from the valence-band top, and states are counted down to −12 eV. A shell may have gaps between its marks, so its centre is a mean and needn't be a level. Weight in a distant band can pull a mark far out, and the centre too.", "The shares of the highest filled and the lowest empty state are means over any states that are degenerate with them. Those within 0.3 eV can differ, since a flatter band nearby can outweigh that state.", "The rest of the states lies in shells that aren't named, such as most elements' outer s, or in no orbital, as between the atoms. Most metals' empty p shells aren't projected on, so their neighbours' counts and shares take in part of that weight.", "The d shell of Ho is wide enough to take in part of the neighbours' states, so its weight in the filled states can be too high.", "The remaining notes are on the crystal's structure and ground state.", "Ho is calculated as trivalent, with its 4f electrons held in the core, so their moment and levels are left out. Its PAW file is pslibrary's, regenerated with an added f projector that was set by agreement with VASP.", "The gap in r²SCAN is usually too narrow, but the 4f levels that are left out, above all Pr's and Tb's, can really lie inside a wide gap, and make the real one narrower still."], "caution": "The crystal's structure or ground state is in some doubt; see the notes after the results.", "values": {"filled_shells": {"Ho 5d": {"electrons_per_atom": 1.2, "centre_eV": -2.47, "lower_mark_eV": -3.5, "upper_mark_eV": -1.0}, "O 2p": {"electrons_per_atom": 4.9, "centre_eV": -1.78, "lower_mark_eV": -3.2, "upper_mark_eV": -0.5}}, "shares_within_0.3_eV_of_the_valence_band_top_percent": {"O 2p": 95, "Ho 5d": 3, "the rest": 2}, "shares_within_0.3_eV_of_the_conduction_band_bottom_percent": {"Ho 5d": 83, "O 2p": 14, "the rest": 3}, "shares_of_the_highest_filled_state_percent": {"O 2p": 97, "Ho 5d": 1, "the rest": 2}, "shares_of_the_lowest_empty_state_percent": {"Ho 5d": 86, "O 2p": 11, "the rest": 3}}, "structure": {"cell": {"a": 3.63, "c": 5.781}, "sites": [["Ho", "2d", "1/3", "2/3", 0.2493], ["O", "1a", 0, 0, 0], ["O", "2d", "1/3", "2/3", 0.646]], "relaxed_in": "r²SCAN", "starting_structure": "a calculated one from the Open Quantum Materials Database"}, "ground_state": {"method": "r²SCAN", "program": "our DFT code", "energy_above_hull_meV_per_atom": 52, "magnetic_order_without_4f_moments": "none"}, "notes_on_the_results": {"notes": ["The remaining notes are on the crystal's structure and ground state.", "The crystal lies 52 meV per atom above another structure of this formula, a measured one (COD 2101512) in space group Ia-3."]}, "run_times": {"this_property": ["Our DFT code, r²SCAN single point with density of states (5 atoms, 320 k-points, 3,240-point k-mesh for the density of states): 11 s on 4 vCPUs (AMD EPYC)."]}}